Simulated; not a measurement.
{"formula": "CoTe2", "space_group": "Pnnm", "property": "magnetic moments under pressure", "method": {"name": "r²SCAN, from cells of slightly less and more volume with the shape and atoms relaxed, at 0 K", "program": "dft", "known_error": "In our tests of r²SCAN on three strongly magnetic metals, the net moment's fall with pressure was within 12% of the measured one in two of them, but three times too small in YFe₂, and in 29 crystals whose d ln m/d ln V was 1 or more, another meta-GGA found no magnetic order in half, and typically differed by a factor of two in the rest."}, "notes": ["The values leave out spin–orbit coupling.", "The remaining notes are on the crystal's structure and ground state.", "r²SCAN can give a metal moments that are too large, or that the real one lacks, and can choose the wrong order."], "structure": {"cell": {"a": 5.328, "b": 6.398, "c": 3.938}, "sites": [["Co", "2a", 0, 0, 0], ["Te", "4g", 0.2197, 0.3657, 0]], "relaxed_in": "r²SCAN", "starting_structure": "a measured one from the Crystallography Open Database"}, "values": {"log_moment_slope_with_log_volume": 1.34, "hydrostatic_bulk_modulus_GPa": 74.5}, "ground_state": {"method": "r²SCAN", "program": "dft", "energy_above_hull_meV_per_atom": 0, "magnetic_order": "ferromagnetic"}, "notes_on_the_results": {"notes": ["With 2% less and more volume (steps of 0.02 in ln V), and the shape and atoms relaxed, in the same magnetic order, the pressure changes by +1.57 and −1.41 GPa, which is a bulk modulus of 74.5 GPa. Each 1% of volume changes a by 0.29%, b by 0.35% and c by 0.36%.", "The integral of the spin density's size, which is 0.47 μB per atom, changes by −2.55% when squeezed and by +2.82% when stretched, so d ln m/d ln V is 1.34. The net moment doesn't change."]}, "run_times": {"this_property": ["r²SCAN relaxation in a fixed cell, 6 runs (6 atoms, 672 k-points, spin-polarised): from 11 s (2 steps) to 25 s (3 steps) on 16 vCPUs (AMD EPYC), summing to 2.0 min."]}}